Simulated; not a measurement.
{"formula": "Ba3Mn2O8", "space_group": "R-3m", "property": "relaxed structure and formation energy", "method": {"name": "r²SCAN+U (U = 1.7 eV on Mn)", "program": "dft", "known_error": "On oxides and halides with a U in our tests, it missed measured formation enthalpies by 0.03 eV per atom and volumes by 1% on average. Its competing phases and elements may have used any of our builds. Put on one zero, their energies agreed within 0.13 meV per atom in nine of ten, but about one magnetic run in fifty ended in another state."}, "notes": ["A learned potential took the relaxation's first steps, and DFT finished it. No distortion of lower symmetry was looked for, except any that an order of spins or orbitals brings, so the crystal may be unstable against one.", "The hull is built from a list of measured and predicted phases of these elements, in the same method. Most of those were relaxed by a learned potential and then loosely by DFT, which in a few left the potential's cell as it was.", "The energies of the metals with a U, and of O₂, F₂ and Cl₂, each have a shift that is fitted to measured formation enthalpies.", "A label such as Ba1 counts that element's sites, in the structure's order.", "The formation energy is relative to bcc Ba, Mn's fitted energy and O₂'s fitted energy.", "Our list of phases has no other structure of this formula, so none was compared.", "In our tests on oxides, the gap in r²SCAN with a U missed measured ones by 0.5 eV on average, and was about as often too wide as too narrow.", "r²SCAN+U can choose the wrong magnetic order, or give one to a crystal that really has none."], "caution": "Some of these results are doubtful; see the notes after them.", "values": {"formation_energy_eV_per_atom": -2.457, "energy_above_hull_meV_per_atom": 0, "band_gap_eV": 2.13, "gap_is_direct": false, "least_direct_gap_eV": 2.16, "density_g_per_cm3": 5.33, "volume_Å3_per_atom": 15.57, "magnetic_order": "antiferromagnetic", "kind_of_order_is_decided_in_this_method": true, "net_moment_μB_per_formula_unit": 0.0, "dimensions_of_bonding": 3, "is_polar": false, "nearest_neighbours_Å": {"Mn–O": 1.67, "Ba–O": 2.62}, "neighbours": {"Ba1": "12 O (6 at 2.76 and 6 at 3.30 Å)", "Ba2": "10 O (1 at 2.62, 3 at 2.84 and 6 at 2.91 Å)", "Mn": "4 O (1 at 1.67 and 3 at 1.70 Å) [MnO₄ tetrahedron]", "O1": "1 Mn at 1.67 Å and 4 Ba (1 at 2.62 and 3 at 3.30 Å)", "O2": "1 Mn at 1.70 Å and 4 Ba (1 at 2.76, 1 at 2.84 and 2 at 2.91 Å)"}, "shortest_distances_of_other_pairs_Å": {"Ba–Mn": 3.49, "Ba–Ba": 3.73, "Mn–Mn": 3.99}, "lowest_mixture_of_other_formulas": [{"formula": "BaMnO3", "space_group": "P6_3/mmc", "share_of_atoms": 0.769, "formation_energy_eV_per_atom": -2.539, "structure_is_from": "the Materials Project"}, {"formula": "BaO2", "space_group": "I4/mmm", "share_of_atoms": 0.231, "formation_energy_eV_per_atom": -2.186, "structure_is_from": "the Materials Project"}], "energy_above_that_mixture_meV_per_atom": 0}, "measured": ["Measured at 295 K: a = 5.711 Å and c = 21.444 Å (Weller and Skinner, Acta Crystallographica C, 1999; COD 2008132). The relaxed volume is 0.2% larger. In the measured cell, the relaxed fractional coordinates put every atom within 0.02 Å of its measured place.", "Measurements find no magnetic order, down to 20 mK, by heat capacity and torque magnetometry, on single crystals (with a singlet ground state of spin dimers; Samulon et al., arXiv:0803.3830, 2008).", "Measured: density 5.25 g/cm³.", "Measured: volume 15.53 Å³/atom (295 K, diffraction)."], "structure": {"cell": {"a": 5.718, "c": 21.442}, "sites": [["Ba", "3a", 0, 0, 0], ["Ba", "6c", 0, 0, 0.2069], ["Mn", "6c", 0, 0, 0.4071], ["O", "6c", 0, 0, 0.329], ["O", "18h", 0.1608, 0.8392, 0.5657]], "relaxed_in": "r²SCAN+U (U = 1.7 eV on Mn)", "before_relaxation": {"source": "a measured one from the Crystallography Open Database", "space_group": "R-3m", "cell": {"a": 5.711, "c": 21.444}, "sites": [["Ba", "3a", 0, 0, 0], ["Ba", "6c", 0, 0, 0.2069], ["Mn", "6c", 0, 0, 0.4071], ["O", "6c", 0, 0, 0.3291], ["O", "18h", 0.1618, 0.8382, 0.5654]]}}, "notes_on_the_results": {"notes": ["Through its 12 O, Ba1 shares faces with 8 Ba, and edges with 6 Ba and 6 Mn. Through its 10 O, Ba2 shares faces with 7 Ba, edges with 3 Mn, and corners with 6 Ba and 4 Mn. Through its 4 O, Mn shares edges with 6 Ba, and corners with 4 Ba.", "The relaxed crystal is itself among the listed phases, one from the Materials Project, and the Materials Project or the COD lists a sample in its space group.", "Occupations of the d shells' natural orbitals, out of 1 for each spin, with U = 1.7 eV on Mn: Mn, majority 0.99 × 2, 0.48 × 3 and minority 0.39 × 2, 0.38, 0.26 × 2.", "The electrons with a U may settle in several states, and this is the lowest that a search found in this cell.", "The band gap is indirect, from the zone-boundary point k = (0.5, 0, 0.5) to a point near k = (0, 0.54, 0.53). The least direct gap lies at a point near k = (0, 0.53, 0.21). Here k is in the reciprocal axes of the conventional cell."]}, "run_times": {"relaxation_and_ground_state": ["r²SCAN+U single point, 11 runs: from 7 s (13 atoms, 36 k-points, spin-polarised, light settings) to 54 s (13 atoms, 196 k-points, spin-polarised) on 4 vCPUs, summing to 4.2 min.", "r²SCAN+U single point, 4 runs (26 atoms, 32 k-points, spin-polarised, light settings): 8 to 10 s each on 16 vCPUs, summing to 37 s.", "r²SCAN+U search for the lowest filling of the orbitals, 2 runs (13 atoms, 16 k-points, spin-polarised, light settings): 10 to 17 s each on 4 vCPUs (Intel Xeon).", "r²SCAN+U relaxation (13 atoms, 4×4×4 k-mesh, spin-polarised, 5 steps): 30 s on 4 vCPUs (Intel Xeon Platinum 8488C).", "r²SCAN+U single point with band energies, 3 runs (13 atoms, 196 k-points, spin-polarised): from 33 s (bands at 48 k-points) to 62 s (bands at 50 k-points) on 4 vCPUs, summing to 2.2 min.", "Together these used 40 vCPU-minutes."]}}